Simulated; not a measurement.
{"formula": "Ga3VO7", "space_group": "R3m", "property": "large polarons", "method": {"name": "r²SCAN, by Fröhlich's model and Feynman's solution of it, from the band masses, the Born charges and the vibrations at Γ", "program": "dft", "known_error": "In our tests on six simple semiconductors and halides, the electrons' coupling lay within 20% of the value that follows from measurements in five (listed by Devreese, arXiv:cond-mat/0004497) and was half of it in CuCl (whose measured phonon we took from memory), and holes, edges of d or f bands and compounds of Pb, Bi or Po weren't tested."}, "notes": ["Masses are in electron masses, at the polar phonons' energy from each band edge, and α is the Fröhlich coupling. The model leaves out short-range forces, which can trap a carrier whatever its α.", "Here k is in the reciprocal vectors of the cell that is given.", "The remaining notes are on the crystal's structure and ground state.", "In our tests on thirteen oxides of pentavalent V, the gap in r²SCAN was from 13% narrower than the measured one to 30% wider, and more often wider."], "values": {"electron_frohlich_coupling": 6.04, "electron_polaron_binding_meV": null, "electron_polaron_mass_m_e": null, "hole_frohlich_coupling": 3.46, "hole_polaron_binding_meV": 259, "hole_polaron_mass_m_e": 5.9, "mean_longitudinal_polar_phonon_meV": 71}, "structure": {"cell": {"a": 8.074, "c": 6.941}, "sites": [["Ga", "9b", 0.1253, 0.8747, 0], ["V", "3a", 0, 0, 0.594], ["O", "3a", 0, 0, 0.8521], ["O", "9b", 0.2031, 0.7969, 0.774], ["O", "9b", 0.2201, 0.7799, 0.1869]], "relaxed_in": "r²SCAN", "starting_structure": "a calculated one, made by putting other elements into a structure from the Materials Project or the Crystallography Open Database and relaxing it with the learned potential PET-OMat"}, "ground_state": {"method": "r²SCAN", "program": "dft", "energy_above_hull_meV_per_atom": 22, "magnetic_order": "none"}, "notes_on_the_results": {"notes": ["ε∞ is 3.88 and ε₀ is 9.93, and 1/ε∞ − 1/ε₀, as a mean over directions, is 0.157. The longitudinal polar modes that screen most lie between 33 and 129 meV. One mean stands for them only roughly.", "Electrons, at a point near k = (0, 0.01, 0.53): the conductivity mass is 9.2, and α uses ⟨√m⟩² = 7.0, over 2 bands. Summed over the polar modes, α is 6.04, and with a mean phonon of 70 meV the length √(ħ/2mω) is 2.8 Å. The polaron is bound by 476 meV, and its mass is 72. The bands' mixing, which is left out, would make the polaron heavier. By direction and band, the masses run from about 3.9 to 16 or more, so one mass stands for them only roughly. The polaron's binding and mass count as no value, since so strongly coupled a carrier may well trap itself and hop, which a large polaron's model doesn't describe. Many carriers would lie further from the edge than the band was followed, so the conductivity mass and the polaron's mass are rough. At the zone-boundary point k = (0.5, 0, 0.5) the conduction bands are within 0.03 eV of this edge, which a parabola with that conductivity mass wouldn't be, so the electrons' values are rough.", "Holes, at the zone-boundary point k = (0.5, 0, 0.5): the conductivity mass is 2.5, and α uses ⟨√m⟩² = 2.4. Summed over the polar modes, α is 3.46, and with a mean phonon of 71 meV the length √(ħ/2mω) is 4.8 Å. The polaron is bound by 259 meV, and its mass is 5.9. By direction and band, the masses run from about 1.6 to 5.7 or more, so one mass stands for them only roughly. So heavy a carrier, with so short a length, may really be a small polaron, which this model doesn't describe. Another valley at the zone-boundary point k = (0.5, 0.5, 0), 0.13 eV further from the gap, is left out.", "Each band within 0.12 eV of an edge is calculated out to 0.4 Å⁻¹ from it, and interpolated smoothly between the calculated directions. The conductivity mass is from the carriers' mean squared speed in those bands, by Boltzmann's weights. Their kT is set to two fifths of the phonons' energy, so that a parabolic band's current would be carried at that energy.", "For the coupling and the range of masses, a band is taken as a parabola in each direction, which understates α and the polaron's mass where it flattens further out. Where it doesn't reach the phonons' energy, the parabola is fitted where it comes nearest to that, and is rough. In the coupling, a split-off band counts by its Boltzmann factor at 300 K, or is left out if it's over 0.04 eV away and flat in some direction. A polaron's mass is the conductivity mass times the factor that Feynman's whole solution gives for the ellipsoid that best fits its band."]}, "run_times": {"this_property": ["r²SCAN DFPT Γ-point phonons, permittivity and Born charges with their ground state (11 atoms, 100 k-points, further k-points of its own for the field's response): 16 s on 16 vCPUs (AMD EPYC).", "r²SCAN single point with band energies (11 atoms, 100 k-points, bands at 204 k-points): 9 s on 16 vCPUs (AMD EPYC).", "r²SCAN single point with band energies, 5 runs (11 atoms, 100 k-points): from 7 s (bands at 1 k-point) to 17 s (bands at 98 k-points) on 4 vCPUs (AMD EPYC), summing to 48 s.", "Together these used 9.9 vCPU-minutes."]}}